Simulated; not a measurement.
{"formula": "BiSc6Te5", "space_group": "C2/m", "property": "orbital make-up of the electronic states", "method": {"name": "r²SCAN+rVV10, with Löwdin's projections of the states", "program": "our DFT code", "known_error": "In our tests on 61 crystals, our DFT code and VASP agreed within 0.05 eV on a centre and 1 point on a share nine times in ten, but another choice of orbitals often changes a share by 10 to 60% of itself, and typically moves a centre by 0.1 eV, or by 0.3 for an early metal's d and 0.7 for a metal's p."}, "notes": ["Our DFT code projects the states on free atoms' orbitals, made orthogonal by Löwdin's method, and our own script averages over energy, so counts and shares are approximate.", "A shell's centre is the mean energy of the middle 80% of its filled states, over all its element's atoms, and its marks are the means around their 10% and 90% points. Its count includes its share of the bonds, so a formally empty shell has one too.", "Energies are from the Fermi level, and states are counted down to −17 eV. A shell may have gaps between its marks, so its centre is a mean and needn't be a level. Weight in a distant band can pull a mark far out, and the centre too.", "Densities of states are of both spins, and are converged to about 5%, except beside narrow peaks and in dips. Those at the Fermi level are averaged over about 0.1 eV, so beside a steep edge they take in its tail.", "The rest of the states lies in shells that aren't named, such as most elements' outer s, or in no orbital, as between the atoms. Most metals' empty p shells aren't projected on, so their neighbours' counts and shares take in part of that weight.", "The d shell of Sc is wide enough to take in part of the neighbours' states, so its weight in the filled states and at the Fermi level can be too high.", "These states are calculated without spin–orbit coupling, which would split Bi 6p and Te 5p."], "values": {"filled_shells": {"Bi 6s": {"electrons_per_atom": 1.7, "centre_eV": -11.7, "lower_mark_eV": -11.8, "upper_mark_eV": -10.9}, "Bi 6p": {"electrons_per_atom": 4.0, "centre_eV": -3.06, "lower_mark_eV": -5.4, "upper_mark_eV": -2.2}, "Sc 3d": {"electrons_per_atom": 2.0, "centre_eV": -2.79, "lower_mark_eV": -7.5, "upper_mark_eV": -0.2}, "Te 5s": {"electrons_per_atom": 1.7, "centre_eV": -12.95, "lower_mark_eV": -13.5, "upper_mark_eV": -12.2}, "Te 5p": {"electrons_per_atom": 4.7, "centre_eV": -4.64, "lower_mark_eV": -6.0, "upper_mark_eV": -3.3}}, "states_at_the_fermi_level_per_eV_per_atom": 0.67, "mean_states_per_eV_per_atom_in_ranges_from_the_fermi_level": {"−1.5 to 0 eV": 0.28, "−0.3 to 0 eV": 0.57, "0 to 0.3 eV": 0.82, "0 to 1.5 eV": 1.89}, "shares_at_the_fermi_level_percent": {"Sc 3d": 87, "Te 5p": 4, "Bi 6p": 1, "the rest": 7}, "states_at_the_fermi_level_per_eV_per_atom_of_its_element": {"Bi 6s": 0.006, "Bi 6p": 0.1, "Sc 3d": 1.16, "Te 5s": 0.006, "Te 5p": 0.062}}, "structure": {"cell": {"a": 7.199, "b": 12.472, "c": 7.206, "beta": 109.47}, "sites": [["Bi", "2a", 0, 0, 0], ["Sc", "4i", 0.2494, 0, 0.7465], ["Sc", "8j", 0.2486, 0.3336, 0.7471], ["Te", "2d", 0, 0.5, 0.5], ["Te", "4g", 0, 0.3331, 0], ["Te", "4h", 0, 0.1667, 0.5]], "relaxed_in": "r²SCAN+rVV10", "starting_structure": "a calculated one from the Alexandria database"}, "ground_state": {"method": "r²SCAN+rVV10", "program": "our DFT code", "energy_above_hull_meV_per_atom": 63, "magnetic_order": "none"}, "notes_on_the_results": {"notes": ["Within 1.5 eV of the Fermi level the density of states, per eV and atom and averaged over about 0.1 eV, is highest (3.37) at +1.25 eV. Within 1.5 eV of the Fermi level it is lowest (0.025) at the lower end of that range."]}, "run_times": {"this_property": ["Our DFT code, r²SCAN+rVV10 single point with density of states (12 atoms, 6×6×6 k-mesh, 1,210-point k-mesh for the density of states): 75 s on 16 vCPUs (AMD EPYC)."]}}